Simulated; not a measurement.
{"title": "AsH₂C(CH₃)₃(g) → AsHC(CH₃)₃* + H*, at the two atoms of one dimer (bare Si and bare Si) on otherwise Cl-covered Si(001)-2×1", "sort": "dissociative adsorption", "process": "epitaxy on Si from the vapour, or its doping, pretreatment or contamination", "equation": "AsH₂C(CH₃)₃(g) → AsHC(CH₃)₃* + H*", "surface": "Cl-covered Si(001)-2×1: rows of dimers, eight to a cell. Each dangling bond bears Cl, except at the reacting site. The site is the two atoms of one dimer (Si and Si), which are bare. What it costs to uncover a site isn't counted. In the equation, * marks a group on the surface.", "molecules": ["tert-butylarsine"], "series": [{"series": "dissociative adsorption, as the cover of the other sites changes (reaction: AsH₂C(CH₃)₃(g) → AsHC(CH₃)₃* + H*; crystal: Si; face: (001)-2×1; at the two atoms of one dimer (bare Si and bare Si))", "what_changes": "the cover of the other sites", "here": "Cl"}, {"series": "dissociative adsorption, as the reaction changes (crystal: Si; face: (001)-2×1; cover of the other sites: Cl; at the two atoms of one dimer (bare Si and bare Si))", "what_changes": "the reaction", "here": "AsH₂C(CH₃)₃(g) → AsHC(CH₃)₃* + H*"}, {"series": "dissociative adsorption, as the crystal changes (reaction: AsH₂C(CH₃)₃(g) → AsHC(CH₃)₃* + H*; face: (001)-2×1; cover of the other sites: Cl; site: the two atoms of one dimer)", "what_changes": "the crystal", "here": "Si, at the two atoms of one dimer (bare Si and bare Si)"}], "method": {"slab": "The slab has 7 atomic layers, and was built at the bulk's r²SCAN+rVV10 lattice constants. Its lowest two layers are held, as is the underside's ending of H. The top's reconstruction and cover were chosen, and weren't tested against others. For this record DFT relaxed all but the 64 held atoms of the slab's 158 (Si₁₁₂H₃₂Cl₁₄), in a periodic cell of 15.37 by 15.37 Å at 90° (2.36 nm²) that is 27.5 Å high. Any DFT that went into making the slab beforehand, as for its lattice constants, was done in our DFT code, another plane-wave PAW code.", "dft": "Plane-wave PAW DFT in VASP 6.6.1, with a cutoff of 500 eV, the single k-point (0.25, 0.25), Gaussian smearing of 0.02 eV and a dipole correction. Each gas is one molecule in a box, at the same cutoff. The PAW datasets are VASP's As_d, C_GW_new, Cl_h, H_GW and Si, whose projectors are applied in real space on slabs. Structures were converged on r²SCAN+rVV10's own forces, to 0.03 eV/Å unless a doubt says otherwise, by our optimiser, in which a learned potential only chooses the next point. Each energy is then a single point from a fresh start, with its total moment held at a whole number. Where a closed shell on a slab had orbitals that polarise easily, or a narrow gap, a start with opposed moments was tried too, and a triplet if that won, if the gap was narrow or, in r²SCAN+rVV10, if one atom had filled and empty levels close together. A molecule with a small gap was tried at other total moments. Other methods began from r²SCAN+rVV10's moments, and on a slab kept an open shell's total. The lowest state is given, and that search can miss a lower one. The values in HSE06-D3(BJ), rev-vdW-DF2 and RPBE are such single points on r²SCAN+rVV10's structures, and not those methods' own minima or saddles. RPBE has no dispersion term, so can put a state that dispersion binds, as it does a large adsorbed molecule, far too high. The values on a finer k-mesh are single points on the same structures. Short launches in RPBE start each run, seed its spins, and print the charges of r²SCAN+rVV10's orbitals, which they then hold still. Their energies and forces, of which VASP can warn, aren't used.", "search": "Paths were searched with the potential PET-MAD (PET-MAD-S 1.6, learned from r²SCAN without spin), with D3(BJ) added. From 2 choices of reacting atoms it relaxed 112 poses with the bonds half made, tried to climb from 16 of them to saddles, and drove the bonds from 10 other starts, and found 21 paths, repeats included. 3 of the lowest paths were then tried in DFT. The record gives one that runs downhill from the gas if there is one, and otherwise the lowest, preferring those without side reactions. Each saddle has a negative curvature in DFT, and was followed down on both sides. A lower path, or another reaction altogether, may exist. Any barrier between the gas and the path's start wasn't searched for in DFT.", "clusters": "A value “on a cluster” is the slab's in HSE06-D3(BJ), plus the named method's less HSE06-D3(BJ)'s on C4H23AsSi9, which is cut from each structure around the reacting atoms, with H on its 12 cut bonds. A gas is its own cluster. Those runs are PySCF's, all-electron and scalar-relativistic (X2C), with density fitting and no counterpoise correction. The functionals are in x2c-TZVPPall with added diffuse functions, and the VV10 and rVV10 terms are evaluated on densities that were converged without them. Whatever the cluster leaves out, such as most of a molecule's binding by dispersion, stays the hybrid's. As a test of the cut, the change from r²SCAN+rVV10 to HSE06-D3(BJ) in the barrier differs by 0.03 eV between cluster and slab, or 4% of that value. In six other cases, ωB97M-V's values on a cluster lay a mean 0.07 eV (6%) from its values on the whole slab in our DFT code, mostly binding more, and 0.19 eV (25%) for one adsorption.", "zero_point_terms": "They are harmonic, from the vibrations of 10 atoms at and around the reacting bonds, with all the others held. Each is for r²SCAN+rVV10's own states, and needn't suit a method whose value is between others. None is given for a value whose free molecule isn't wholly among those atoms. DFT's are from central differences of 0.03 Å, which soften the turning of an X–H, so that a free H₂'s or HF's reads up to about 200i cm⁻¹. "}, "known_errors": ["This sort of step missed our check against measurements. Against 3 measured activation energies of hydrides' and HCl's sticking on Si(001) and Ge(001), with zero-point terms added and the lowest of our mechanisms for each, r²SCAN+rVV10 was off by 0.33 eV on average (98% of their mean size), and too low in each. On the same structures the error was 0.26 eV (77%) in HSE06-D3(BJ), 0.21 eV (62%) in rev-vdW-DF2, 0.19 eV (57%) in RPBE. An apparent activation energy of sticking is only a rough measure of the saddle's energy from the gas. These checks, and any counts of repeated searches, are from calculations in our DFT code, another code. On our DFT code's structures for 81 cases, VASP's barriers and energies differed from that code's by a mean 0.016 eV in r²SCAN+rVV10 (1.4% of their mean size), by 0.009 eV or less in HSE06-D3(BJ) and RPBE (under 1%), and by 0.031 eV in rev-vdW-DF2 (3%). In the 38 quickest of 64 cases that were repeated whole, r²SCAN+rVV10's values differed by a median 0.013 eV (1%). But three of those searches ended with another path or site, and had values up to fourfold, or 1.5 eV, apart.", "In 94 random steps of this kind, a second search with two to four times the tries found a path more than 0.1 eV lower, or one with no barrier, in 6, where barriers averaged 1.0 eV. Six slower ones hadn't ended, and neither search can find a mechanism that wasn't among its routes.", "In our DFT code, a finer k-mesh moved barriers and reaction energies by under 0.01 eV on average (under 1%), and by 0.17 eV at most.", "Energies are electronic ones, extrapolated to no smearing, with no zero-point, thermal or entropy terms and no spin–orbit coupling. They hold for this slab and coverage, and the slab's size wasn't varied for this case."], "reacting_bonds": {"site_and_mechanism": "AsHC(CH₃)₃ goes to a surface Si atom and H to the other", "bonds_to_form": ["As159–Si11", "H173–Si12"], "bonds_to_break": ["As159–H173"]}, "outcome": "One saddle was found on the path.", "values": [{"quantity": "barrier", "definition": "The energy of the saddle less that of the adsorbed complex. The path itself starts 0.27 eV above the latter, and no barrier between those two was calculated.", "eV": {"r²SCAN+rVV10": 0.66, "HSE06-D3(BJ)": 0.8, "rev-vdW-DF2": 0.66, "RPBE": 0.58, "ωB97M-V on a cluster": 1.06, "r²SCAN+rVV10 on a finer k-mesh": 0.66}, "agreement": "The slab's 3 methods with dispersion span 0.14 eV, or 21% of r²SCAN+rVV10's value.", "zero_point_term_to_add_eV": {"r²SCAN+rVV10": -0.08}}, {"quantity": "saddle's energy from the gas", "definition": "The energy of the saddle less that of the reactants apart. It's negative where the saddle lies below the gas's level.", "eV": {"r²SCAN+rVV10": -1.12, "HSE06-D3(BJ)": -1.23, "rev-vdW-DF2": -1.0, "RPBE": -0.06, "ωB97M-V on a cluster": -0.81, "r²SCAN+rVV10 on a finer k-mesh": -1.12}, "agreement": "The slab's 3 methods with dispersion agree on the sign, and span 0.23 eV, or 21% of r²SCAN+rVV10's value. RPBE, without dispersion, has the same sign as r²SCAN+rVV10."}, {"quantity": "reverse barrier", "definition": "The energy of the saddle less that of the path's end.", "eV": {"r²SCAN+rVV10": 1.47, "HSE06-D3(BJ)": 1.42, "rev-vdW-DF2": 1.34, "RPBE": 1.19, "ωB97M-V on a cluster": 1.77, "r²SCAN+rVV10 on a finer k-mesh": 1.47}, "agreement": "The slab's 3 methods with dispersion span 0.13 eV, or 9% of r²SCAN+rVV10's value.", "zero_point_term_to_add_eV": {"r²SCAN+rVV10": -0.07}}, {"quantity": "adsorption energy", "definition": "The energy of the adsorbed complex less that of the reactants apart. It's negative where the gas binds. In that state Si11–As159 formed already, though none of the step's bonds has parted. Only places near the reacting sites were searched.", "eV": {"r²SCAN+rVV10": -1.78, "HSE06-D3(BJ)": -2.03, "rev-vdW-DF2": -1.66, "RPBE": -0.63, "ωB97M-V on a cluster": -1.87, "r²SCAN+rVV10 on a finer k-mesh": -1.78}, "agreement": "The slab's 3 methods with dispersion agree on the sign, and span 0.37 eV, or 21% of r²SCAN+rVV10's value. RPBE, without dispersion, has the same sign as r²SCAN+rVV10."}, {"quantity": "reaction energy", "definition": "The energy of the path's end less that of the reactants apart. It's negative where the step releases energy. The product is the minimum in which this path ends, and may not be the lowest.", "eV": {"r²SCAN+rVV10": -2.58, "HSE06-D3(BJ)": -2.64, "rev-vdW-DF2": -2.34, "RPBE": -1.25, "ωB97M-V on a cluster": -2.58, "r²SCAN+rVV10 on a finer k-mesh": -2.58}, "agreement": "The slab's 3 methods with dispersion agree on the sign, and span 0.30 eV, or 12% of r²SCAN+rVV10's value. RPBE, without dispersion, has the same sign as r²SCAN+rVV10."}, {"quantity": "reaction energy to the lowest product found", "definition": "The same equation's energy, to the lowest product of a separate search over sites and conformers, which a learned potential proposed and DFT relaxed. No path to that product was calculated. This case's series take this value. Its route or site, before it relaxed: AsHC(CH₃)₃ goes to a surface Si atom and H to the other. In it Si11 is bonded to H173, Si23, Si27 and Si12; Si12 is bonded to Si24, Si28, As159 and Si11; As159 is bonded to H174, C160 and Si12; H173 is bonded to Si11.", "eV": {"r²SCAN+rVV10": -2.82, "HSE06-D3(BJ)": -2.93, "rev-vdW-DF2": -2.59, "RPBE": -1.52, "r²SCAN+rVV10 on a finer k-mesh": -2.82}, "agreement": "The slab's 3 methods with dispersion agree on the sign, and span 0.34 eV, or 12% of r²SCAN+rVV10's value. RPBE, without dispersion, has the same sign as r²SCAN+rVV10."}], "rate_constants": {"about": "log₁₀ of rates in s⁻¹ over one saddle at one site, by harmonic transition-state theory. Each takes its method's energies, and r²SCAN+rVV10's quantum vibrations of the atoms that the zero-point terms cover, with those under 50 cm⁻¹ raised to that. The spread is that of the methods with dispersion. It isn't the whole error, since tunnelling, other paths, anharmonic motion and the other atoms' entropy are left out. None is given where a barrier is too low for the theory, or from a molecule that the method binds by under 3kT. They haven't been checked against measurements, and aren't rates of growth or etching.", "tables": [{"of": "From the adsorbed complex over the saddle. The molecule can desorb instead, so this doesn't rank gases by how readily they react.", "rates": [{"celsius": 400, "log10_per_second": {"r²SCAN+rVV10": 8.4, "HSE06-D3(BJ)": 7.4, "rev-vdW-DF2": 8.5, "RPBE": 9.1, "ωB97M-V on a cluster": 5.5}, "spread_in_decades": 3.0}, {"celsius": 600, "log10_per_second": {"r²SCAN+rVV10": 9.5, "HSE06-D3(BJ)": 8.7, "rev-vdW-DF2": 9.5, "RPBE": 10.0, "ωB97M-V on a cluster": 7.2}, "spread_in_decades": 2.3}, {"celsius": 800, "log10_per_second": {"r²SCAN+rVV10": 10.2, "HSE06-D3(BJ)": 9.5, "rev-vdW-DF2": 10.2, "RPBE": 10.6, "ωB97M-V on a cluster": 8.3}, "spread_in_decades": 1.9}, {"celsius": 1000, "log10_per_second": {"r²SCAN+rVV10": 10.6, "HSE06-D3(BJ)": 10.1, "rev-vdW-DF2": 10.6, "RPBE": 11.0, "ωB97M-V on a cluster": 9.1}, "spread_in_decades": 1.5}]}, {"of": "Backwards from the path's end over the saddle.", "rates": [{"celsius": 400, "log10_per_second": {"r²SCAN+rVV10": 2.5, "HSE06-D3(BJ)": 2.8, "rev-vdW-DF2": 3.4, "RPBE": 4.5, "ωB97M-V on a cluster": 0.2}, "spread_in_decades": 3.2}, {"celsius": 600, "log10_per_second": {"r²SCAN+rVV10": 4.9, "HSE06-D3(BJ)": 5.2, "rev-vdW-DF2": 5.7, "RPBE": 6.5, "ωB97M-V on a cluster": 3.2}, "spread_in_decades": 2.5}, {"celsius": 800, "log10_per_second": {"r²SCAN+rVV10": 6.5, "HSE06-D3(BJ)": 6.7, "rev-vdW-DF2": 7.1, "RPBE": 7.8, "ωB97M-V on a cluster": 5.1}, "spread_in_decades": 2.0}, {"celsius": 1000, "log10_per_second": {"r²SCAN+rVV10": 7.5, "HSE06-D3(BJ)": 7.7, "rev-vdW-DF2": 8.0, "RPBE": 8.6, "ωB97M-V on a cluster": 6.4}, "spread_in_decades": 1.6}]}]}, "notes": ["HSE06-D3(BJ)'s exact exchange is on VASP's coarser grid (PRECFOCK = Fast). "], "states": {"about": "All of these are r²SCAN+rVV10's, unless a key names another method. An atom's number is its place in the cell, and a bonded neighbour is any atom within about 1.3 times the sum of the covalent radii, which at a saddle can be a mere contact. Energies count from the surface before the step, with any arriving gas far away. An imaginary wavenumber is from DFT's curvature along a direction that the optimiser's model gave, so its size is roughly a lower limit. Stiff vibrations are the harmonic ones above 1300 cm⁻¹, of the atoms around the reacting bonds alone. A slab's gap and edges are those of the whole thin slab at its k-points, surface states and underside included, so they aren't the material's own. Those points omit Γ, so they can overstate even the slab's gap, and serve only to compare states. Where a molecule has no bound empty level, its LUMO is a state of its box. The dipole is the whole cell's, and is positive where its positive end is on top. Bader's charges are left out where their basins were doubtful, and on a slab with covalent bonds between like atoms, where their signs can mislead. Hirshfeld's are on another scale, and are usually several times smaller. ", "in_order": [{"state": "the surface before the step", "is": "a minimum", "bonded_neighbours_Å": {"Si11": "Si12 2.30, Si27 2.38, Si23 2.38", "Si12": "Si11 2.30, Si28 2.33, Si24 2.33"}, "hirshfeld_charges_e": {"Si11": -0.05, "Si12": 0.1}, "gap_eV": {"r²SCAN+rVV10": 1.16, "HSE06-D3(BJ)": 1.56}, "band_edges_from_the_vacuum_eV": {"r²SCAN+rVV10": {"highest_filled": -6.06, "lowest_empty": -4.9}, "HSE06-D3(BJ)": {"highest_filled": -6.31, "lowest_empty": -4.75}}, "dipole_e_Å": -1.1}, {"state": "the arriving gas", "is": "a molecule of AsC₄H₁₁", "lengths_Å": {"As159–H173": 1.52}, "stiff_vibrations_per_cm": [2152, 2167], "bonded_neighbours_Å": {"As159": "H173 1.52, H174 1.52, C160 2.01", "H173": "As159 1.52"}, "hirshfeld_charges_e": {"As159": 0.11, "H173": -0.04}, "homo_lumo_gap_eV": {"r²SCAN+rVV10": 5.73, "HSE06-D3(BJ)": 5.98}}, {"state": "the adsorbed complex", "is": "a minimum off the path, the lowest that was found with the gas whole, which may lie at another site", "energy_eV": -1.78, "lengths_Å": {"As159–H173": 1.5, "As159–Si11": 2.42, "As159–Si23": 3.83}, "stiff_vibrations_per_cm": [2246, 2271], "bonded_neighbours_Å": {"Si11": "Si27 2.37, Si23 2.37, Si12 2.42, As159 2.42", "Si23": "Si7 2.35, Si39 2.35, Si11 2.37, Si38 2.38", "As159": "H174 1.50, H173 1.50, C160 2.00, Si11 2.42", "H173": "As159 1.50"}, "hirshfeld_charges_e": {"Si11": 0.04, "Si23": -0.02, "As159": 0.28, "H173": 0.0}, "gap_eV": {"r²SCAN+rVV10": 1.35, "HSE06-D3(BJ)": 1.74}, "dipole_e_Å": -0.25}, {"state": "the path's start", "is": "a minimum", "energy_eV": -1.51, "lengths_Å": {"As159–Si11": 2.47, "H173–Si12": 3.26, "As159–H173": 1.5}}, {"state": "the saddle", "is": "a saddle", "energy_eV": -1.12, "lengths_Å": {"As159–Si11": 2.44, "H173–Si12": 2.11, "As159–H173": 1.64}, "angles_deg": {"H173–As159–Si11": 84, "As159–H173–Si12": 115}, "imaginary_wavenumber_per_cm": 698, "stiff_vibrations_per_cm": [1522, 2217], "bonded_neighbours_Å": {"Si11": "Si23 2.35, Si27 2.35, Si12 2.42, As159 2.44", "Si12": "Si28 2.36, Si24 2.37, Si11 2.42", "As159": "H174 1.51, H173 1.64, C160 2.05, Si11 2.44", "H173": "As159 1.64"}, "hirshfeld_charges_e": {"Si11": 0.03, "Si12": -0.05, "As159": 0.21, "H173": -0.02}, "gap_eV": {"r²SCAN+rVV10": 1.32, "HSE06-D3(BJ)": 1.67}, "dipole_e_Å": -0.34}, {"state": "the path's end", "is": "a minimum", "energy_eV": -2.58, "lengths_Å": {"As159–Si11": 2.4, "H173–Si12": 1.49, "As159–H173": 3.06}, "stiff_vibrations_per_cm": [2136, 2180], "bonded_neighbours_Å": {"Si11": "Si27 2.38, Si23 2.39, Si12 2.42, As159 2.40", "Si12": "H173 1.49, Si24 2.34, Si28 2.34, Si11 2.42", "As159": "H174 1.53, C160 2.02, Si11 2.40", "H173": "Si12 1.49"}, "hirshfeld_charges_e": {"Si11": 0.03, "Si12": 0.06, "As159": 0.11, "H173": -0.07}, "gap_eV": {"r²SCAN+rVV10": 1.83, "HSE06-D3(BJ)": 2.28}, "dipole_e_Å": -0.74}]}, "structures": {"about": "Positions in Å of the reacting groups and the atoms that hold them, with the vacuum along +z. The slab is periodic in its plane, so two bonded atoms may be printed a cell apart. The minima and saddles are r²SCAN+rVV10's.", "the path's start": "Si11 8.67 7.68 14.91; Si12 11.07 7.69 15.25; Si23 7.81 5.78 13.80; Si24 11.43 5.86 13.78; Si27 7.81 9.59 13.80; Si28 11.43 9.52 13.78; As159 8.43 7.67 17.37; C160 7.08 7.66 18.86; C161 6.24 6.40 18.73; H162 5.44 6.43 19.48; H163 5.77 6.30 17.76; H164 6.84 5.50 18.92; C165 7.91 7.63 20.15; H166 7.21 7.63 21.00; H167 8.53 6.74 20.22; H168 8.54 8.51 20.24; C169 6.27 8.94 18.77; H170 5.47 8.91 19.52; H171 6.89 9.82 18.96; H172 5.79 9.07 17.79; H173 9.33 8.81 17.76; H174 9.33 6.52 17.74", "the saddle": "Si11 8.55 7.68 14.92; Si12 10.96 7.70 15.18; Si23 7.79 5.77 13.79; Si24 11.43 5.83 13.79; Si27 7.79 9.61 13.79; Si28 11.42 9.55 13.78; As159 8.66 7.68 17.35; C160 7.34 7.74 18.93; C161 6.50 6.48 18.83; H162 5.75 6.50 19.62; H163 5.97 6.39 17.88; H164 7.11 5.58 18.97; C165 8.23 7.72 20.17; H166 7.59 7.71 21.05; H167 8.87 6.83 20.20; H168 8.87 8.61 20.23; C169 6.51 9.00 18.86; H170 5.77 8.97 19.66; H171 7.12 9.89 19.00; H172 5.97 9.09 17.91; H173 10.21 8.12 17.10; H174 9.07 6.23 17.47", "the path's end": "Si11 8.47 7.71 15.14; Si12 10.88 7.69 14.95; Si23 7.79 5.80 13.86; Si24 11.44 5.77 13.73; Si27 7.81 9.58 13.83; Si28 11.44 9.61 13.74; As159 8.71 8.09 17.50; C160 7.07 7.79 18.62; C161 6.35 6.51 18.26; H162 5.44 6.40 18.87; H163 6.04 6.47 17.21; H164 6.98 5.64 18.46; C165 7.62 7.70 20.05; H166 6.78 7.58 20.75; H167 8.28 6.84 20.17; H168 8.16 8.60 20.33; C169 6.18 9.02 18.50; H170 5.28 8.89 19.11; H171 6.69 9.92 18.84; H172 5.84 9.19 17.47; H173 11.50 7.68 16.31; H174 9.28 6.69 17.67"}, "run_times": ["relaxations with the learned potential PET-MAD and D3(BJ) (158 atoms): 81 s on 8 vCPUs (AMD EPYC).", "search for the step's paths with the learned potential PET-MAD and D3(BJ) (174 atoms): 5,639 s on 16 vCPUs (AMD EPYC).", "search for the lowest product with the learned potential PET-MAD and D3(BJ) (174 atoms): 703 s on 16 vCPUs (AMD EPYC).", "single points of a molecule or a capped cluster in HSE06-D3(BJ), ωB97M-V, r²SCAN+rVV10, in a triple-zeta basis, in PySCF, 2 runs (16 to 21 atoms): 83 to 284 s each on 8 vCPUs (AMD EPYC, Intel Xeon).", "single points of a molecule or a capped cluster in HSE06-D3(BJ), ωB97M-V, r²SCAN+rVV10, in a triple-zeta basis, in PySCF, 3 runs (37 atoms): 480 to 533 s each on 16 vCPUs (AMD EPYC, Intel Xeon)."]}